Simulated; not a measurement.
{"formula": "Ac5As2O10Cl", "space_group": "C2/m", "property": "refractive index and optical absorption", "method": {"name": "r²SCAN by independent particles, moved to HSE06's gap, without excitons, local fields, phonons or spin–orbit coupling", "program": "dft", "known_error": "In our tests on 54 crystals with direct gaps over 1.2 eV, it missed the refractive index measured below the gap by 3% on average, while Abbe numbers were about a quarter too high, and absorption near the edge was often only half the measured."}, "notes": ["The remaining notes are on the crystal's structure and ground state.", "The gap in r²SCAN is typically 20 to 30% too narrow, by our tests."], "values": {"refractive_index_at_long_wavelengths": 1.94, "electronic_permittivity": 3.77, "refractive_index_at_589_nm": 1.98, "refractive_index_at_589_nm_by_polarisation": {"at 8° from c": 1.94, "along b": 1.98, "nearly perpendicular to the bc plane": 2.01}, "birefringence_at_long_wavelengths": 0.059, "birefringence_at_589_nm": 0.064, "abbe_number": 38, "onset_of_direct_absorption_at_1_per_μm_eV": 4.81, "onset_above_band_gap_eV": 0.12, "onset_of_direct_absorption_at_10_per_μm_eV": 5.26, "direct_absorption_at_589_nm_per_μm": 0, "efficiency_of_an_ideal_solar_cell_0.5_μm_thick_by_direct_absorption_percent": 0.0}, "structure": {"cell": {"a": 13.208, "b": 5.905, "c": 9.631, "beta": 118.27}, "sites": [["Ac", "2a", 0, 0, 0], ["Ac", "4i", 0.246, 0, 0.8604], ["Ac", "4i", 0.4954, 0, 0.7035], ["As", "4i", 0.2191, 0, 0.3834], ["O", "4i", 0.3501, 0, 0.3758], ["O", "8j", 0.1197, 0.2555, 0.9179], ["O", "8j", 0.1444, 0.2282, 0.2518], ["Cl", "2c", 0, 0, 0.5]], "relaxed_in": "r²SCAN", "starting_structure": "a guess, made by putting other elements into another crystal's structure, and relaxing or resizing it with learned potentials"}, "ground_state": {"method": "r²SCAN", "program": "dft", "energy_above_hull_meV_per_atom": 0, "magnetic_order": "none"}, "notes_on_the_results": {"notes": ["Every transition is moved up by 0.80 eV, which makes the least direct gap 4.74 eV, as in HSE06. The band gap in HSE06 is 4.69 eV, and without phonons nothing is absorbed between the two.", "The transition across r²SCAN's least direct gap, at Γ, is weak: its Kane energy 2|p|²/m is 0.61 eV, as a mean over polarisations. The first transition at that point whose mean Kane energy is 1 eV or more lies 0.54 eV higher.", "Some polarisation reaches 1 per μm at 4.75 eV, and at 5.05 eV all of them do, a spread of 0.30 eV. The first polarisation lies at 12° from c and the last at 9° from a, 83° apart.", "Up to 12 eV, the mean ε₂, smoothed by 0.1 eV, has peaks of 1.3 at 5.4 eV and 5.4 at 9.9 eV.", "The onsets share the error of HSE06's gap. In our tests on crystals other than halides to which it gave 4 to 6 eV, HSE06 missed 14 measured band gaps by 0.4 eV on average, nearly always too narrow, and 28 edges of absorption by as much, either way."]}, "run_times": {"this_property": ["HSE06 single point with band energies (18 atoms, 24 k-points, bands at 3 k-points): 33 s on 32 vCPUs (Intel Xeon).", "r²SCAN single point with independent-particle optics, 2 runs (18 atoms, 60 k-points): 83 s (1 k-point for the optics, 96 empty bands) and 36 min (126 empty bands, k·p interpolation between the k-points) on 4 vCPUs (Intel Xeon).", "Together these used 2.8 vCPU-hours."]}}